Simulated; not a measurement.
{"formula": "Ta4CoAs", "space_group": "P4/mcc", "property": "Bader charges", "method": {"name": "r²SCAN, with Bader's analysis of the density", "program": "our DFT code", "known_error": "In our tests on over 100 crystals, our DFT code's and VASP's mean charges of an element differed by 0.01 e in the median, and by about 0.3 e at most, in perchlorates, where our DFT code's match a calculation with all the electrons."}, "notes": ["A Bader charge is not an oxidation state: in a salt it's usually smaller, and in an alloy it also counts how the atoms share the space.", "Our own script averages the atoms' charges, and gives any maximum of the density on a bond between two like atoms of a non-metal or metalloid to those atoms.", "Electrons between the atoms, as in an electride, count as an atom's unless the density has a maximum there.", "The values leave out spin–orbit coupling.", "The remaining notes are on the crystal's structure and ground state.", "r²SCAN puts the magnetic metals Cr, Fe and Co too low in energy beside many of their compounds, so one that has been made can seem unstable, most of all where that element is among its competing phases."], "structure": {"cell": {"a": 6.194, "c": 5.041}, "sites": [["Ta", "8m", 0.1472, 0.3277, 0], ["Co", "2a", 0, 0, 0.25], ["As", "2c", 0.5, 0.5, 0.25]], "relaxed_in": "r²SCAN", "starting_structure": "a calculated one from the Alexandria database"}, "values": {"mean_charges_e": {"Ta": 0.67, "Co": -1.41, "As": -1.26}, "mean_basin_volumes_Å3": {"Ta": 16.2, "Co": 14.0, "As": 17.9}}, "ground_state": {"method": "r²SCAN", "program": "our DFT code", "energy_above_hull_meV_per_atom": 74, "magnetic_order": "none"}, "notes_on_the_results": {"notes": ["The remaining notes are on the crystal's structure and ground state.", "The crystal lies 74 meV per atom above another structure of this formula, one built by analogy with a form of Ta₄CoSi, in space group I422."]}, "run_times": {"this_property": ["Our DFT code, r²SCAN single point with Bader charges (12 atoms, 448 k-points): 2.4 min on 4 vCPUs (Intel Xeon)."]}}